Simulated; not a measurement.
{"formula": "MgCr3(SO4)6", "space_group": "R3", "property": "magnetic ground state among collinear orders", "method": {"name": "r²SCAN+U (U = 1 eV on Cr)", "program": "dft", "known_error": "On oxides and halides with a U in our tests, it told rightly whether a magnet has a net moment or is an antiferromagnet in 158 of 184, missed measured ordered moments by 0.3 μB on average, and gave an order to 10 of 11 that really have none. Its competing phases and elements may have used any of our builds. Put on one zero, their energies agreed within 0.13 meV per atom in nine of ten, but about one magnetic run in fifty ended in another state."}, "notes": ["The moments are spins alone, and a site's is that within a sphere whose radius is about 0.4 of its atom's shortest bond.", "A label such as Cr1 counts that element's sites, in the structure's order.", "In our tests on oxides, the gap in r²SCAN with a U missed measured ones by 0.5 eV on average, and was about as often too wide as too narrow."], "caution": "Some of these results are doubtful; see the notes after them.", "structure": {"cell": {"a": 8.18, "c": 22.025}, "sites": [["Mg", "3a", 0, 0, -0.0008], ["Cr", "3a", 0, 0, 0.2084], ["Cr", "3a", 0, 0, 0.4956], ["Cr", "3a", 0, 0, 0.7027], ["S", "9b", -0.0002, 0.709, 0.102], ["S", "9b", 0.0543, 0.3782, 0.2696], ["O", "9b", 0.0456, 0.8302, 0.4442], ["O", "9b", 0.0801, 0.851, 0.0548], ["O", "9b", 0.085, 0.8617, 0.7523], ["O", "9b", 0.141, 0.6881, 0.8268], ["O", "9b", 0.1452, 0.4626, 0.2112], ["O", "9b", 0.1604, 0.4705, 0.9319], ["O", "9b", 0.1809, 0.4258, 0.6167], ["O", "9b", 0.2025, 0.4466, 0.3182]], "relaxed_in": "r²SCAN+U (U = 1 eV on Cr)", "starting_structure": "a calculated one from the Materials Project"}, "values": {"magnetic_order": "ferromagnetic", "kind_of_order_is_decided_in_this_method": true, "net_moment_μB_per_formula_unit": 8.0, "magnetisation_T": 0.22, "site_moments_μB": {"Cr1": 2.41, "Cr2": 2.33, "Cr3": 2.08}, "list_of_orders": [{"order": "parallel spins", "energy_meV_per_magnetic_atom": 0}, {"order": "spins opposed in none of the Cr2–Cr3 pairs at 4.56 Å, 1/3 of the Cr1–Cr2 pairs at 4.83 Å and 2/3 of the Cr2–Cr3 pairs at 5.48 Å", "energy_meV_per_magnetic_atom": 8.6}, {"order": "spins opposed in none of the Cr2–Cr3 pairs at 4.56 Å, 1/3 of the Cr1–Cr2 pairs at 4.83 Å and 1/3 of the Cr2–Cr3 pairs at 5.48 Å", "energy_meV_per_magnetic_atom": 8.9}, {"order": "spins opposed in all of the Cr2–Cr3 pairs at 4.56 Å, none of the Cr1–Cr2 pairs at 4.83 Å and none of the Cr2–Cr3 pairs at 5.48 Å", "energy_meV_per_magnetic_atom": 18.6}]}, "ground_state": {"method": "r²SCAN+U", "program": "dft", "energy_above_hull_meV_per_atom": 16}, "notes_on_the_results": {"notes": ["By their coarse meshes of k-points, the list's energies can be several meV off.", "This is the lowest state found from 22 collinear starts. The list's distances and energies, per Cr, are from rougher runs with fewer k-points, on the structure relaxed from parallel spins. The list leaves out further states, from +10.4 up.", "The Cr ions lie on a symmetry axis and, by a rough count from the net moment, may have their d level partly filled, and no run started from a Jahn–Teller distortion that alternates from ion to ion. So r²SCAN+U could have missed a gap that needs such a distortion, or an order of the orbitals or charges.", "The electrons with a U may settle in several states, and this is the lowest that a search found in this cell."]}}